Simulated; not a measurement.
{"material": "amorphous Al₀.₆Sr₀.₄O₁.₃ on Ge", "family": "amorphous insulators on silicon, germanium and other cubic channels", "design": {"channel": "Ge", "host": "Al", "guest": "Sr", "share": 0.4, "nitrogen": 0}, "what": "one cell of amorphous Al₀.₆Sr₀.₄O₁.₃", "formula": "Al30Sr20O65", "method": "Quenched from the melt with the learned potential PET-MAD, which also gave the vibrations, and relaxed with its cell in r²SCAN (our DFT code). The gap with vibrations is from one snapshot, so its difference from the gap at rest is noisy. A gap is at Γ. It passes over one filled level for every 20 anions, and up to as many empty ones that are spread over fewer than ten atoms. Our DFT code is version 0.2.0, and VASP is version 6.6.1, in our patched build r10. PET-MAD gives forces in two ways, as the gradient of its energy and by a quicker direct prediction, which needn't agree with it. This cell was quenched with the gradient, and the glasses in the method's own check against measurements with the direct forces. The optical permittivity is from r²SCAN in VASP.", "check_against_measurements": {"summary": "This method failed its check, against internal photoemission from one group on 12 channels and photoemission from seven groups on silicon. Between channels, a change in the insulator's conduction edge over the channel's valence edge was 0.68 eV off (root mean square), where 0.5 was allowed and predicting no change gives 0.70. A change of insulator was 0.69 eV off for electrons, against 0.64, and 0.87 for holes, against 0.92. Without silica, both were about twice as far off as predicting no change. Against internal photoemission, the conduction edges of insulators other than silica lay 0.5 eV too low on silicon, on average, and 0.5 eV too high on germanium. Barriers for holes were 0.7 eV too high on average, and Al₂O₃'s and HfO₂'s on silicon 0.9 to 2.3 eV too high. Nine of the alloy channels weren't compared, SiGe among them. The channel's gap, which the barrier for electrons subtracts, is unchecked, as are the density, the permittivity and the bonds.", "properties": {}}, "caveats": ["By our own rule, a cell is partly crystallised if its cations' strongest Bragg peak is over half a perfect crystal's. Glassy ones have 0.15 to 0.4 of it, and some lie between.", "The hybrid's gaps of these glasses can miss those of real films by about 2 eV either way. Silica's is 9.9 eV against a measured 8.9 (Afanas'ev and Stesmans, 2000)."], "quench_ps": 13.8, "partly_crystallised": false, "density_g_cm3": 3.47, "optical_permittivity_zz": 2.739, "gap_ev": {"r2scan": 3.572, "hse06": 4.594, "dielectric_dependent_pbe0": 6.393, "dielectric_dependent_pbe0_with_vibrations": 6.211}, "cations": {"Al": {"anions_around": 4.133, "median_bond_angstrom": 1.772}, "Sr": {"anions_around": 5.75, "median_bond_angstrom": 2.55}}, "largest_force_left_ev_angstrom": 0.022, "structure_from_learned_potential": {"lattice_angstrom": [[12.075, 0.0, 0.0], [0.0, 12.075, 0.0], [0.0, 0.0, 12.075]], "sites_fractional": [["O", 0.9271, 0.8567, 0.7732], ["Al", 0.5795, 0.7093, 0.424], ["O", 0.9819, 0.165, 0.6835], ["O", 0.7526, 0.0785, 0.0588], ["Al", 0.5099, 0.3967, 0.7887], ["O", 0.0546, 0.8852, 0.3709], ["Sr", 0.1081, 0.1634, 0.2882], ["Sr", 0.709, 0.7747, 0.6413], ["Al", 0.2711, 0.7221, 0.87], ["Sr", 0.3957, 0.5941, 0.1798], ["O", 0.3354, 0.935, 0.5222], ["Al", 0.761, 0.5355, 0.2449], ["O", 0.7827, 0.8554, 0.0641], ["Sr", 0.9369, 0.462, 0.9929], ["O", 0.8849, 0.0008, 0.2437], ["Sr", 0.37, 0.1733, 0.8006], ["Al", 0.4745, 0.9055, 0.5466], ["Al", 0.7252, 0.3599, 0.6448], ["O", 0.5186, 0.694, 0.2978], ["Sr", 0.1333, 0.1047, 0.0003], ["O", 0.5318, 0.9306, 0.6802], ["O", 0.0413, 0.5953, 0.2828], ["Sr", 0.022, 0.9675, 0.5494], ["O", 0.5375, 0.2931, 0.8817], ["O", 0.2335, 0.4473, 0.841], ["Sr", 0.0221, 0.6418, 0.6765], ["O", 0.0352, 0.3547, 0.2398], ["O", 0.779, 0.67, 0.1948], ["Sr", 0.9067, 0.7365, 0.3638], ["O", 0.4101, 0.7787, 0.862], ["O", 0.6007, 0.4302, 0.6788], ["Al", 0.8945, 0.3032, 0.184], ["O", 0.2433, 0.4769, 0.2717], ["O", 0.4037, 0.1729, 0.5797], ["O", 0.1489, 0.7953, 0.893], ["O", 0.1165, 0.8164, 0.6557], ["O", 0.8589, 0.679, 0.5571], ["Al", 0.9708, 0.473, 0.3176], ["Sr", 0.7954, 0.9508, 0.8861], ["O", 0.7996, 0.3102, 0.0569], ["Sr", 0.2581, 0.906, 0.3182], ["Al", 0.6629, 0.9429, 0.3811], ["Al", 0.1601, 0.4, 0.1782], ["O", 0.8222, 0.4603, 0.6122], ["Al", 0.8566, 0.1023, 0.3511], ["Al", 0.3002, 0.0804, 0.519], ["Sr", 0.5558, 0.1243, 0.0206], ["O", 0.2558, 0.3485, 0.503], ["O", 0.6354, 0.5861, 0.5046], ["O", 0.6944, 0.8045, 0.4221], ["O", 0.6366, 0.4693, 0.2325], ["Al", 0.2592, 0.4894, 0.9761], ["O", 0.9753, 0.1229, 0.426], ["O", 0.0282, 0.4239, 0.4429], ["Al", 0.5239, 0.8684, 0.8147], ["Al", 0.1263, 0.3664, 0.7778], ["O", 0.99, 0.3512, 0.8321], ["O", 0.1817, 0.5891, 0.4757], ["O", 0.1142, 0.446, 0.6566], ["O", 0.5466, 0.9883, 0.4536], ["Al", 0.5275, 0.4949, 0.5616], ["Al", 0.1798, 0.6007, 0.3295], ["O", 0.9694, 0.8042, 0.1734], ["Al", 0.3787, 0.319, 0.5719], ["Al", 0.3579, 0.2738, 0.0829], ["O", 0.9698, 0.1935, 0.1102], ["O", 0.8227, 0.233, 0.2922], ["O", 0.2791, 0.1107, 0.3788], ["O", 0.3456, 0.1614, 0.9935], ["Sr", 0.3513, 0.2967, 0.3322], ["O", 0.1353, 0.4721, 0.0545], ["Sr", 0.1136, 0.6981, 0.0823], ["O", 0.1823, 0.0863, 0.601], ["Al", 0.3333, 0.5159, 0.7383], ["Al", 0.9085, 0.2333, 0.7903], ["O", 0.6558, 0.9524, 0.2357], ["Sr", 0.6091, 0.7702, 0.1412], ["Sr", 0.9245, 0.2839, 0.5311], ["O", 0.5412, 0.6265, 0.0227], ["O", 0.2461, 0.7101, 0.2617], ["Al", 0.7724, 0.9722, 0.1528], ["O", 0.8307, 0.5329, 0.3785], ["Al", 0.8654, 0.7381, 0.0963], ["Al", 0.5089, 0.6602, 0.887], ["O", 0.2337, 0.2737, 0.1634], ["Al", 0.7895, 0.5593, 0.5159], ["O", 0.4845, 0.3767, 0.4827], ["Al", 0.1152, 0.1219, 0.7221], ["O", 0.286, 0.6323, 0.9869], ["O", 0.8717, 0.4523, 0.198], ["O", 0.1266, 0.992, 0.1752], ["O", 0.7571, 0.0403, 0.4362], ["Al", 0.8518, 0.1782, 0.0244], ["O", 0.114, 0.0105, 0.8149], ["O", 0.8956, 0.1354, 0.8958], ["Al", 0.0745, 0.8703, 0.7875], ["O", 0.4037, 0.5501, 0.6099], ["O", 0.9288, 0.6531, 0.0029], ["O", 0.3868, 0.3622, 0.7124], ["O", 0.7779, 0.2646, 0.7373], ["Sr", 0.2903, 0.7275, 0.5755], ["O", 0.4953, 0.7643, 0.5285], ["O", 0.708, 0.2835, 0.5224], ["Al", 0.015, 0.9248, 0.2363], ["O", 0.5743, 0.9698, 0.9017], ["O", 0.4593, 0.5301, 0.831], ["Al", 0.1515, 0.4493, 0.5162], ["O", 0.3649, 0.4165, 0.044], ["O", 0.4801, 0.2645, 0.1665], ["O", 0.2592, 0.6419, 0.7502], ["Sr", 0.6251, 0.1188, 0.586], ["O", 0.1803, 0.2311, 0.7913], ["Sr", 0.5823, 0.4189, 0.0487], ["Sr", 0.6374, 0.3044, 0.3371], ["O", 0.6085, 0.7441, 0.8129]]}, "structure_after_r2scan": {"lattice_angstrom": [[11.692, 0.064, -0.269], [0.064, 12.085, 0.191], [-0.269, 0.191, 12.207]], "sites_fractional": [["O", 0.9022, 0.865, 0.7647], ["Al", 0.5822, 0.7156, 0.4237], ["O", 0.9797, 0.1711, 0.6828], ["O", 0.756, 0.0841, 0.054], ["Al", 0.5111, 0.3961, 0.789], ["O", 0.068, 0.8814, 0.3695], ["Sr", 0.1089, 0.1577, 0.28], ["Sr", 0.7367, 0.7796, 0.6602], ["Al", 0.2628, 0.7171, 0.8649], ["Sr", 0.4124, 0.5841, 0.1906], ["O", 0.3346, 0.9333, 0.5346], ["Al", 0.7489, 0.5445, 0.2443], ["O", 0.7769, 0.8625, 0.0592], ["Sr", 0.9329, 0.4683, 0.9834], ["O", 0.8905, 0.0015, 0.2421], ["Sr", 0.3856, 0.1674, 0.8133], ["Al", 0.4804, 0.9019, 0.5463], ["Al", 0.7238, 0.3553, 0.6419], ["O", 0.5208, 0.714, 0.2937], ["Sr", 0.1316, 0.1057, 0.996], ["O", 0.5502, 0.9257, 0.6765], ["O", 0.0391, 0.5967, 0.281], ["Sr", 0.0319, 0.9657, 0.5391], ["O", 0.539, 0.2936, 0.8877], ["O", 0.2365, 0.4388, 0.8531], ["Sr", 0.0336, 0.6262, 0.6736], ["O", 0.0329, 0.3597, 0.2462], ["O", 0.7718, 0.6791, 0.1952], ["Sr", 0.9082, 0.7375, 0.3656], ["O", 0.4038, 0.7753, 0.8481], ["O", 0.6003, 0.429, 0.6787], ["Al", 0.8917, 0.3107, 0.1819], ["O", 0.2469, 0.4772, 0.2768], ["O", 0.4123, 0.1692, 0.5841], ["O", 0.1347, 0.7858, 0.8884], ["O", 0.1017, 0.8129, 0.6582], ["O", 0.8641, 0.6729, 0.5574], ["Al", 0.9661, 0.4768, 0.319], ["Sr", 0.7836, 0.9677, 0.8842], ["O", 0.7982, 0.3193, 0.0494], ["Sr", 0.2782, 0.9022, 0.3208], ["Al", 0.6596, 0.945, 0.3734], ["Al", 0.1593, 0.4034, 0.1835], ["O", 0.8256, 0.4534, 0.611], ["Al", 0.8566, 0.1031, 0.3432], ["Al", 0.3023, 0.0789, 0.5262], ["Sr", 0.5489, 0.1096, 0.0472], ["O", 0.2523, 0.3375, 0.4989], ["O", 0.6314, 0.5846, 0.5006], ["O", 0.7002, 0.8096, 0.423], ["O", 0.6175, 0.4828, 0.2314], ["Al", 0.262, 0.4897, 0.9822], ["O", 0.9799, 0.1235, 0.4202], ["O", 0.0247, 0.4314, 0.45], ["Al", 0.5229, 0.8663, 0.811], ["Al", 0.1345, 0.3593, 0.7811], ["O", 0.9908, 0.3588, 0.821], ["O", 0.1857, 0.59, 0.4731], ["O", 0.1543, 0.4458, 0.6606], ["O", 0.5405, 0.9846, 0.445], ["Al", 0.5212, 0.4987, 0.5623], ["Al", 0.1838, 0.6026, 0.3281], ["O", 0.9701, 0.8055, 0.1723], ["Al", 0.38, 0.3144, 0.5752], ["Al", 0.3596, 0.2738, 0.0924], ["O", 0.9728, 0.2029, 0.1128], ["O", 0.8177, 0.2344, 0.2839], ["O", 0.2802, 0.1056, 0.3854], ["O", 0.3447, 0.1628, 0.0048], ["Sr", 0.3542, 0.2883, 0.3396], ["O", 0.1343, 0.4755, 0.0576], ["Sr", 0.1159, 0.6993, 0.0823], ["O", 0.1853, 0.0874, 0.6081], ["Al", 0.3156, 0.5052, 0.7326], ["Al", 0.9089, 0.237, 0.7877], ["O", 0.6516, 0.9604, 0.2264], ["Sr", 0.5974, 0.7795, 0.1271], ["Sr", 0.925, 0.2792, 0.5205], ["O", 0.5452, 0.6247, 0.0198], ["O", 0.2514, 0.7095, 0.2589], ["Al", 0.7745, 0.9743, 0.1489], ["O", 0.8239, 0.5357, 0.3779], ["Al", 0.86, 0.7413, 0.0964], ["Al", 0.5092, 0.6563, 0.8831], ["O", 0.234, 0.2767, 0.1693], ["Al", 0.7888, 0.5572, 0.5157], ["O", 0.4807, 0.38, 0.4862], ["Al", 0.1148, 0.1174, 0.7245], ["O", 0.2876, 0.6319, 0.9852], ["O", 0.8584, 0.4567, 0.1994], ["O", 0.1353, 0.9883, 0.1725], ["O", 0.7559, 0.0432, 0.4262], ["Al", 0.8536, 0.1875, 0.0218], ["O", 0.1046, 0.0029, 0.8135], ["O", 0.9078, 0.1438, 0.9007], ["Al", 0.057, 0.8668, 0.7841], ["O", 0.3939, 0.548, 0.6114], ["O", 0.9195, 0.6561, 0.0053], ["O", 0.3835, 0.3559, 0.7133], ["O", 0.7678, 0.2563, 0.7401], ["Sr", 0.2889, 0.7289, 0.5808], ["O", 0.4915, 0.7622, 0.5231], ["O", 0.7089, 0.2814, 0.5207], ["Al", 0.024, 0.9208, 0.2348], ["O", 0.5537, 0.9728, 0.9003], ["O", 0.4597, 0.5276, 0.8285], ["Al", 0.1599, 0.4494, 0.5141], ["O", 0.3714, 0.4162, 0.0551], ["O", 0.4865, 0.2549, 0.1786], ["O", 0.2448, 0.6348, 0.7504], ["Sr", 0.6302, 0.1133, 0.5796], ["O", 0.1823, 0.2211, 0.8003], ["Sr", 0.5885, 0.418, 0.0435], ["Sr", 0.6358, 0.3135, 0.3357], ["O", 0.6133, 0.7448, 0.8197]]}, "run_times": ["r²SCAN and HSE06 on the channel's crystal in our DFT code (8 atoms): 44 s on 16 vCPUs (Intel Xeon).", "melt and quench of the insulator on the channel with PET-MAD, 10 runs (242 atoms): 986 to 2,566 s each on 16 vCPUs (AMD EPYC).", "r²SCAN relaxation of the stack in our DFT code, 10 runs (242 atoms): 253 to 791 s each on 16 vCPUs (AMD EPYC, Intel Xeon).", "melt, quench and vibrations of the glass with PET-MAD, on its energy's gradient, 6 runs (115 atoms): 4,241 to 4,320 s each on 4 vCPUs (AMD EPYC).", "r²SCAN relaxation of the glass in our DFT code, 6 runs (115 atoms): 135 to 462 s each on 16 vCPUs (AMD EPYC, Intel Xeon).", "levels of the glass in our DFT code, once with HSE06 and twice with dielectric-dependent PBE0, 6 runs (115 atoms): 207 to 743 s each on 16 vCPUs (AMD EPYC, Intel Xeon)."]}